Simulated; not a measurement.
{"molecule": "IrO(OH)2", "what": "How dihydroxooxoiridium ionises, takes up an electron and breaks into ions, in the gas", "formula": "H2IrO3", "ligands": {"OH": "hydroxo"}, "about": "Each species is calculated as one molecule in vacuum, in its lowest form found. Molecules are chosen to fill series, and some have never been made.", "series": ["The ions of MO(OH)2, in the gas", "The ions of Ir(O)X2, in the gas", "The ions of IrOₙ(OH)2, in the gas", "The ions of IrO(OH)ₙ, in the gas", "Ions by the loss of O from MO(OH)2, in the gas", "Ions by the loss of O from Ir(O)X2, in the gas", "Ions by the loss of O from IrO(OH)ₙ, in the gas", "Ions by the loss of OH from MO(OH)2, in the gas", "Ions by the loss of X from Ir(O)X2, in the gas", "Ions by the loss of OH from IrOₙ(OH)2, in the gas"], "method": {"program": "PySCF 2.15.1, with density fitting. Our own code converges most of its orbitals, by direct minimisation, moves the atoms, and does some of its sums in a faster order.", "structures": "Relaxed in ωB97X-D3(BJ) and def2-TZVP (def2-SVP on C and H past 12 atoms), with core potentials beyond Kr, and with diffuse s and p functions for an anion. Differences of its forces gave the harmonic vibrations. Hirshfeld's charges and spins rest on spherical, spin-restricted Hartree–Fock atoms in their ground configurations, with fractional fillings.", "search": "A neutral's shapes, conformers and spins were searched with the learned potential OrbMol-v2, and then with DFT. Each ion was relaxed in its likely spins, first in def2-SVP, from the neutral's structure, from forms that the potential proposed and, with up to 8 atoms, from stretched and bent ones. It's the lowest form that any start reached, even if its bonds changed. Other isomers weren't searched for, and may lie lower.", "energies": "Differences of single points on those structures, with all electrons and scalar relativity (X2C), in x2c-TZVPPall with diffuse s, p and d functions (on H, x2c-TZVPall with a diffuse s). Each electronic state is the lowest found in ωB97X-D3(BJ), and the other methods start from it. Open shells are unrestricted, and so is a singlet where that was found to lower it. The main method is ωB97M-V, whose VV10 term is added after convergence, and B2GP-PLYP is a double hybrid. Each species has the spin that is lowest in ωB97M-V, unless all three other functionals put another lower. PBE0, and r²SCAN more so, tend to spread a hole or an extra electron too widely, which makes such ions too stable. An anion counts only if it holds its electron, in ωB97M-V and at its own structure, since the energy of one that doesn't depends on the basis.", "CCSD(T)": "On BHandHLYP's determinant of the same state, in x2c-QZVPPall with diffuse s to f functions (on H, x2c-TZVPPall with diffuse s and p). The empty orbitals are cut to the natural ones with fillings over about 10⁻⁴, and MP2 adds the rest. The valence is correlated, with the outer core of groups 1 to 12 and the filled d shell of groups 13 and 14. It isn't extrapolated to a complete basis.", "shared_terms": "Every method's value includes the same spin–orbit shift, from two-component X2C with Boettger's screening, in a split-valence basis, with 30% exact and 70% non-collinear Slater exchange, whose spin part is scaled where a transition metal's spin would otherwise change. In tests that scaling itself lowered a state by up to 0.14 eV (2% of an ionisation energy), and which states had it isn't recorded. The shift can also miss much of a degenerate level's lowering, which matters most in small radicals of heavy metals. Adiabatic values and thresholds are for 0 K, with the same unscaled zero-point energies. Vertical ones have none. An affinity is positive where the anion lies below the neutral.", "neutrals_whose_search_was_refined_in_PBE0-D3(BJ)_in_dft": ["OH"]}, "checks_against_measurements": ["On 24 measured vertical ionisation energies of transition metals' compounds (d⁰ and d¹⁰ halides and oxides, metallocenes and two carbonyls), ωB97M-V is off by a mean of 0.22 eV (2.3%), which passes the limit of 5% that was set beforehand, as do its trends. It had no case like this one, so this counts as unchecked.", "On 23 measured adiabatic ionisation energies of transition metals' compounds (small oxides, carbonyls, Cp compounds and three monofluorides), ωB97M-V is off by a mean of 0.22 eV (2.9%), which passes the limit of 5% that was set beforehand, as do its trends. It had no case like this one, so this counts as unchecked.", "On 36 measured adiabatic electron affinities of transition metals' compounds (mostly oxides and carbonyls, with only two halides), ωB97M-V is off by a mean of 0.20 eV (9.8%), which passes the limit of 12% that was set beforehand, as do its trends. It had no case like this one, so this counts as unchecked.", "On 14 measured vertical detachment energies (two thirds of them of metal halides' closed-shell anions), ωB97M-V is off by a mean of 0.13 eV (2.7%), but that is too few to judge. It gave no value for 1 more. Its mean signed error is -2.0%, and its largest is 0.22 eV. Its differences between related molecules are 17% off, and 5 of the 5 that are clearly not zero have the right sign. The other methods' mean errors are PBE0-D3(BJ) 11.1% on 14, r²SCAN-D4 15.0% on 14, B2GP-PLYP-D3(BJ) 5.4% on 14, CCSD(T) 1.2% on 14.", "On 16 measured thresholds of dissociative ionisation (of halomethanes, three hydrides and three carbonyls), ωB97M-V is off by a mean of 0.25 eV (2.1%), which passes the limit of 3% that was set beforehand, as do its trends. It had no case like this one, so this counts as unchecked.", "Vertical affinities and the other thresholds have no check of their own."], "check_of_the_search": "120 of these molecules, of up to 25 atoms, were drawn at random and calculated again from other starts, with twice the search. Of 63 main-group ones, 59 kept their ionisation energies and adiabatic affinity within 0.05 eV (about 0.5% of an ionisation energy), and in 1 a value changed by over 0.2 eV or only one search found the ion. Of 57 with a transition metal, 54 kept their ionisation energies and adiabatic affinity within 0.05 eV (about 0.5% of an ionisation energy), and in none a value changed by over 0.2 eV or only one search found the ion.", "check_in_a_second_code": "Psi4 1.11 repeated ωB97M-V's single points for 56 small molecules drawn at random, from its own first guess and with no search for the electronic state. Of 99 adiabatic ionisation energies and affinities, 88 agree within 0.02 eV (about 0.2% of an ionisation energy, or 1% of an affinity), and 9 differ by over 0.1 eV. In 8 of those Psi4's total energies are the higher, as they would be if it stopped in a higher state. The median difference is 0.3 meV. ", "doubts": ["Some of these results are doubtful; see the notes after them."], "ionisation": {"vertical_ionisation_energy": {"eV": {"ωB97M-V": 9.65, "PBE0-D3(BJ)": 9.6, "r²SCAN-D4": 9.37, "B2GP-PLYP-D3(BJ)": 9.18, "CCSD(T)": 9.3}, "agreement": "They agree on its sign, and span 0.47 eV (5% of ωB97M-V's).", "of_which_eV": {"spin–orbit": -0.12}}, "adiabatic_ionisation_energy": {"eV": {"ωB97M-V": 9.33, "PBE0-D3(BJ)": 9.29, "r²SCAN-D4": 9.14, "B2GP-PLYP-D3(BJ)": 9.05, "CCSD(T)": 9.17}, "agreement": "They agree on its sign, and span 0.28 eV (3% of ωB97M-V's).", "of_which_eV": {"zero-point": -0.02, "spin–orbit": -0.08}}, "the_ion's_relaxation_from_the_neutral's_structure_in_ωB97M-V_eV": -0.34, "the_orbital_that_is_emptied_in_ωB97M-V": {"percent_on": {"Ir 5d": 55, "O 2p": 43}, "rms_radius_Å": 1.3, "without_that_electron_it_is_a": "singlet"}}, "attachment": {"vertical_electron_affinity": {"eV": {"ωB97M-V": 1.44, "PBE0-D3(BJ)": 1.28, "r²SCAN-D4": 1.1, "B2GP-PLYP-D3(BJ)": 1.3, "CCSD(T)": 1.41}, "agreement": "They agree on its sign, and span 0.34 eV (24% of ωB97M-V's).", "of_which_eV": {"spin–orbit": 0.09}}, "adiabatic_electron_affinity": {"eV": {"ωB97M-V": 1.85, "PBE0-D3(BJ)": 1.61, "r²SCAN-D4": 1.52, "B2GP-PLYP-D3(BJ)": 1.72, "CCSD(T)": 1.92}, "agreement": "They agree on its sign, and span 0.40 eV (22% of ωB97M-V's).", "of_which_eV": {"zero-point": 0.03, "spin–orbit": 0.1}}, "anion's_vertical_detachment_energy": {"eV": {"ωB97M-V": 2.94, "PBE0-D3(BJ)": 2.79, "r²SCAN-D4": 2.66, "B2GP-PLYP-D3(BJ)": 2.89, "CCSD(T)": 2.97}, "agreement": "They agree on its sign, and span 0.31 eV (11% of ωB97M-V's).", "of_which_eV": {"spin–orbit": 0.01}}, "the_ion's_relaxation_from_the_neutral's_structure_in_ωB97M-V_eV": -0.37, "the_extra_electron's_orbital_in_the_relaxed_anion_in_ωB97M-V": {"percent_on": {"Ir 5d": 44, "Ir 6s": 26, "O 2p": 25}, "rms_radius_Å": 1.6, "without_that_electron_it_is_a": "doublet"}}, "breaking": {"a_threshold_is": "The least energy that an electron has to bring, for two parts at rest in their lowest forms. An ion can appear later than that, since no barrier or rate of breaking is calculated, and attachment happens only at the molecule's resonances, which aren't calculated either. A negative threshold means that the step gives out energy. To break a bond into neutrals or an ion pair, an electron usually has to excite the molecule first, which can take several eV more than the energy given. Only the breaks that are listed were calculated, and another, such as one within a ligand or the loss of H2 or HX, may need less.", "breaks": [{"parts": [{"species": "Ir(OH)2", "name": "dihydroxoiridium", "spins": {"Ir(OH)2": "doublet", "Ir(OH)2⁺": "singlet", "Ir(OH)2⁻": "triplet"}, "in_ωB97M-V_eV": {"adiabatic ionisation energy": 8.63, "adiabatic electron affinity": 1.88}}, {"species": "O", "name": "oxygen atom", "spins": {"O": "triplet", "O⁺": "quartet", "O⁻": "doublet"}, "in_ωB97M-V_eV": {"adiabatic ionisation energy": 13.79, "adiabatic electron affinity": 1.47}}], "thresholds": [{"bond dissociation energy at 0 K": "IrO(OH)2 → Ir(OH)2 + O", "eV": {"ωB97M-V": 4.6, "PBE0-D3(BJ)": 4.81, "r²SCAN-D4": 5.2, "B2GP-PLYP-D3(BJ)": 5.08, "CCSD(T)": 4.8}, "agreement": "They agree on its sign, and span 0.60 eV (13% of ωB97M-V's).", "of_which_eV": {"zero-point": -0.16, "spin–orbit": -0.33}}, {"dissociative ionisation": "e⁻ + IrO(OH)2 → Ir(OH)2⁺ + O + 2 e⁻", "eV": {"ωB97M-V": 13.23, "PBE0-D3(BJ)": 13.42, "r²SCAN-D4": 13.77, "B2GP-PLYP-D3(BJ)": 13.42, "CCSD(T)": 13.26}, "agreement": "They agree on its sign, and span 0.54 eV (4% of ωB97M-V's).", "of_which_eV": {"zero-point": -0.15, "spin–orbit": -0.4}, "dissociation_energy_of_IrO(OH)2⁺_into_these_in_ωB97M-V_eV": 3.89}, {"dissociative ionisation": "e⁻ + IrO(OH)2 → Ir(OH)2 + O⁺ + 2 e⁻", "eV": {"ωB97M-V": 18.38, "PBE0-D3(BJ)": 18.64, "r²SCAN-D4": 18.89, "B2GP-PLYP-D3(BJ)": 18.73, "CCSD(T)": 18.3}, "agreement": "They agree on its sign, and span 0.59 eV (3% of ωB97M-V's).", "of_which_eV": {"zero-point": -0.16, "spin–orbit": -0.33}, "dissociation_energy_of_IrO(OH)2⁺_into_these_in_ωB97M-V_eV": 9.05}, {"dissociative attachment": "e⁻ + IrO(OH)2 → Ir(OH)2⁻ + O", "eV": {"ωB97M-V": 2.72, "PBE0-D3(BJ)": 2.97, "r²SCAN-D4": 3.46, "B2GP-PLYP-D3(BJ)": 3.09, "CCSD(T)": 2.8}, "agreement": "They agree on its sign, and span 0.74 eV (27% of ωB97M-V's).", "of_which_eV": {"zero-point": -0.19, "spin–orbit": -0.05}, "dissociation_energy_of_IrO(OH)2⁻_into_these_in_ωB97M-V_eV": 4.57}, {"dissociative attachment": "e⁻ + IrO(OH)2 → Ir(OH)2 + O⁻", "eV": {"ωB97M-V": 3.13, "PBE0-D3(BJ)": 3.44, "r²SCAN-D4": 3.71, "B2GP-PLYP-D3(BJ)": 3.71, "CCSD(T)": 3.41}, "agreement": "They agree on its sign, and span 0.58 eV (19% of ωB97M-V's).", "of_which_eV": {"zero-point": -0.16, "spin–orbit": -0.33}, "dissociation_energy_of_IrO(OH)2⁻_into_these_in_ωB97M-V_eV": 4.97}, {"ion pair": "e⁻ + IrO(OH)2 → Ir(OH)2⁺ + O⁻ + e⁻", "eV": {"ωB97M-V": 11.76, "PBE0-D3(BJ)": 12.06, "r²SCAN-D4": 12.28, "B2GP-PLYP-D3(BJ)": 12.05, "CCSD(T)": 11.87}, "agreement": "They agree on its sign, and span 0.52 eV (4% of ωB97M-V's).", "of_which_eV": {"zero-point": -0.15, "spin–orbit": -0.4}}]}, {"parts": [{"species": "IrO(OH)", "name": "hydroxooxoiridium", "spins": {"IrO(OH)": "singlet", "IrO(OH)⁺": "doublet", "IrO(OH)⁻": "doublet"}, "in_ωB97M-V_eV": {"adiabatic ionisation energy": 9.67, "adiabatic electron affinity": 1.96}}, {"species": "OH", "name": "hydroxyl radical", "spins": {"OH": "doublet", "OH⁺": "triplet", "OH⁻": "singlet"}, "in_ωB97M-V_eV": {"adiabatic ionisation energy": 12.98, "adiabatic electron affinity": 1.7}}], "thresholds": [{"bond dissociation energy at 0 K": "IrO(OH)2 → IrO(OH) + OH", "eV": {"ωB97M-V": 2.95, "PBE0-D3(BJ)": 3.08, "r²SCAN-D4": 3.23, "B2GP-PLYP-D3(BJ)": 2.83, "CCSD(T)": 2.75}, "agreement": "They agree on its sign, and span 0.48 eV (16% of ωB97M-V's).", "of_which_eV": {"zero-point": -0.2, "spin–orbit": -0.11}}, {"dissociative ionisation": "e⁻ + IrO(OH)2 → IrO(OH)⁺ + OH + 2 e⁻", "eV": {"ωB97M-V": 12.62, "PBE0-D3(BJ)": 12.71, "r²SCAN-D4": 12.9, "B2GP-PLYP-D3(BJ)": 12.51, "CCSD(T)": 12.5}, "agreement": "They agree on its sign, and span 0.40 eV (3% of ωB97M-V's).", "of_which_eV": {"zero-point": -0.18, "spin–orbit": 0.03}, "dissociation_energy_of_IrO(OH)2⁺_into_these_in_ωB97M-V_eV": 3.28}, {"dissociative ionisation": "e⁻ + IrO(OH)2 → IrO(OH) + OH⁺ + 2 e⁻", "eV": {"ωB97M-V": 15.93, "PBE0-D3(BJ)": 16.04, "r²SCAN-D4": 16.23, "B2GP-PLYP-D3(BJ)": 15.76, "CCSD(T)": 15.68}, "agreement": "They agree on its sign, and span 0.55 eV (3% of ωB97M-V's).", "of_which_eV": {"zero-point": -0.24, "spin–orbit": -0.11}, "dissociation_energy_of_IrO(OH)2⁺_into_these_in_ωB97M-V_eV": 6.59}, {"dissociative attachment": "e⁻ + IrO(OH)2 → IrO(OH)⁻ + OH", "eV": {"ωB97M-V": 0.99, "PBE0-D3(BJ)": 1.13, "r²SCAN-D4": 1.34, "B2GP-PLYP-D3(BJ)": 1.03, "CCSD(T)": 0.87}, "agreement": "They agree on its sign, and span 0.47 eV (47% of ωB97M-V's).", "of_which_eV": {"zero-point": -0.23, "spin–orbit": -0.1}, "dissociation_energy_of_IrO(OH)2⁻_into_these_in_ωB97M-V_eV": 2.84}, {"dissociative attachment": "e⁻ + IrO(OH)2 → IrO(OH) + OH⁻", "eV": {"ωB97M-V": 1.25, "PBE0-D3(BJ)": 1.51, "r²SCAN-D4": 1.62, "B2GP-PLYP-D3(BJ)": 1.09, "CCSD(T)": 0.97}, "agreement": "They agree on its sign, and span 0.65 eV (52% of ωB97M-V's).", "of_which_eV": {"zero-point": -0.19, "spin–orbit": -0.11}, "dissociation_energy_of_IrO(OH)2⁻_into_these_in_ωB97M-V_eV": 3.09}, {"ion pair": "e⁻ + IrO(OH)2 → IrO(OH)⁺ + OH⁻ + e⁻", "eV": {"ωB97M-V": 10.91, "PBE0-D3(BJ)": 11.13, "r²SCAN-D4": 11.29, "B2GP-PLYP-D3(BJ)": 10.78, "CCSD(T)": 10.72}, "agreement": "They agree on its sign, and span 0.57 eV (5% of ωB97M-V's).", "of_which_eV": {"zero-point": -0.18, "spin–orbit": 0.03}}]}], "notes": ["In ωB97M-V the lowest dissociative ionisation here is e⁻ + IrO(OH)2 → IrO(OH)⁺ + OH + 2 e⁻, at 12.62 eV. It's the lowest in the other methods too.", "In ωB97M-V the lowest dissociative attachment here is e⁻ + IrO(OH)2 → IrO(OH)⁻ + OH, at 0.99 eV. It's the lowest in the other methods too."]}, "structures": [{"species": "IrO(OH)2", "spin": "doublet", "⟨S²⟩_in_ωB97M-V": 0.76, "spins_relaxed": ["doublet", "quartet", "sextet"], "starts_relaxed": {"by the learned potential": 46, "by DFT": 18}, "in_ωB97X-D3(BJ)": {"parts": [{"part": "Ir", "count": 1, "Hirshfeld_charge_e": 0.44, "Hirshfeld_spin": 0.57}, {"part": "O", "count": 1, "distances_Å": {"Ir–O": 1.675}, "Hirshfeld_charge_e": -0.23, "Hirshfeld_spin": 0.41}, {"part": "OH", "count": 2, "distances_Å": {"Ir–O": 1.857}, "Hirshfeld_charge_e": -0.11, "Hirshfeld_spin": 0.01}], "angles_degrees": {"O–Ir–O": [119, 121]}, "zero_point_energy_eV": 0.858, "harmonic_wavenumbers_cm⁻¹": "198 220 233 570 609 723 728 970 978 1044 3785 3788", "atoms_Å": "Ir 0.000 0.000 0.000; O -1.585 0.427 0.335; O 0.596 -1.732 0.305; H 0.951 -1.823 1.200; O 1.192 1.248 -0.684; H 1.177 1.246 -1.652"}}, {"species": "IrO(OH)2⁺", "spin": "singlet", "spins_relaxed": ["singlet", "triplet", "quintet"], "electronic_energies_of_other_low_spins_over_this_one_eV": {"triplet": {"ωB97M-V": 0.36, "PBE0-D3(BJ)": 0.27, "r²SCAN-D4": 0.23, "B2GP-PLYP-D3(BJ)": 0.81}}, "starts_relaxed": {"by the learned potential": 34, "by DFT": 14}, "in_ωB97X-D3(BJ)": {"parts": [{"part": "Ir", "count": 1, "Hirshfeld_charge_e": 0.85}, {"part": "O", "count": 1, "distances_Å": {"Ir–O": 1.623}, "Hirshfeld_charge_e": -0.01}, {"part": "OH", "count": 2, "distances_Å": {"Ir–O": 1.807}, "Hirshfeld_charge_e": 0.08}], "angles_degrees": {"O–Ir–O": [109, 125, 126]}, "zero_point_energy_eV": 0.837, "harmonic_wavenumbers_cm⁻¹": "114 209 228 444 578 763 819 872 910 1142 3709 3720", "atoms_Å": "Ir 0.000 0.000 0.000; O 0.037 0.393 1.574; O 1.152 0.593 -1.259; H 1.072 1.497 -1.613; O -1.307 -0.948 -0.811; H -2.159 -0.526 -1.024"}}, {"species": "IrO(OH)2⁻", "spin": "singlet", "spins_relaxed": ["singlet", "triplet", "quintet"], "electronic_energies_of_other_low_spins_over_this_one_eV": {"triplet": {"ωB97M-V": 0.12, "PBE0-D3(BJ)": 0.03, "r²SCAN-D4": -0.01, "B2GP-PLYP-D3(BJ)": 0.16}}, "starts_relaxed": {"by the learned potential": 56, "by DFT": 16}, "in_ωB97X-D3(BJ)": {"parts": [{"part": "Ir", "count": 1, "Hirshfeld_charge_e": 0.03}, {"part": "O", "count": 1, "distances_Å": {"Ir–O": 1.703}, "Hirshfeld_charge_e": -0.41}, {"part": "OH", "count": 1, "distances_Å": {"Ir–O": 1.982}, "Hirshfeld_charge_e": -0.31}, {"part": "OH", "count": 1, "distances_Å": {"Ir–O": 1.94}, "Hirshfeld_charge_e": -0.31}], "angles_degrees": {"O–Ir–O": [77, 135, 137]}, "zero_point_energy_eV": 0.829, "harmonic_wavenumbers_cm⁻¹": "188 209 298 354 527 563 627 904 967 1076 3761 3904", "atoms_Å": "Ir 0.000 0.000 0.000; O -0.389 -1.139 -1.205; O 0.375 1.945 0.077; H -0.373 2.396 -0.317; O 1.347 0.121 1.391; H 1.722 1.008 1.297"}}], "notes_on_the_results": {"doubts": ["The spin–orbit shift, which is only rough for a transition metal's ions, is 0.40 eV for e⁻ + IrO(OH)2 → Ir(OH)2⁺ + O⁻ + e⁻ (and over 0.3 eV for 4 more thresholds).", "The triplet of IrO(OH)2⁻ lies too close to its singlet to be sure of its spin.", "The quartet of Ir(OH)2 lies too close to its doublet to be sure of its spin.", "In ωB97M-V, Ir(OH)2 is a mixture of spins (⟨S²⟩ is 0.94, against 0.75 for a pure doublet), and no energy is corrected for that."]}, "run_times": ["search over shapes, conformers and spins, with the learned potential OrbMol-v2, 3 runs (4 to 6 atoms): 25 to 29 s each on 4 vCPUs (AMD EPYC, Intel Xeon).", "ωB97X-D3(BJ) relaxations of a neutral species, with its vibrations, and its single points in four functionals and with spin–orbit coupling, and its ions at that structure, its Hartree–Fock orbitals and its dipole in small fields, in PySCF, 5 runs (1 to 6 atoms): 21 to 1,150 s each on 4 vCPUs (AMD EPYC, Intel Xeon).", "CCSD(T) in a quadruple-zeta basis, in PySCF, 6 runs (6 atoms): 119 to 699 s each on 16 vCPUs (AMD EPYC).", "search over the ions' shapes, conformers and spins, with the learned potential OrbMol-v2, 3 runs (4 to 6 atoms): 33 to 57 s each on 4 vCPUs (AMD EPYC).", "ωB97X-D3(BJ) relaxations of a cation, with its vibrations, and its single points in four functionals and with spin–orbit coupling, in PySCF, 5 runs (1 to 6 atoms): 7 to 1,044 s each on 4 vCPUs (AMD EPYC, Intel Xeon).", "ωB97X-D3(BJ) relaxations of an anion, with its vibrations, and its single points in four functionals and with spin–orbit coupling, in PySCF, 5 runs (1 to 6 atoms): 10 to 1,302 s each on 4 vCPUs (AMD EPYC, Intel Xeon).", "CCSD(T) in a quadruple-zeta basis, in PySCF, 12 runs (4 to 5 atoms): 69 to 435 s each on 8 vCPUs (AMD EPYC, Intel Xeon).", "CCSD(T) in a quadruple-zeta basis, in PySCF, 6 runs (1 to 2 atoms): 5 to 10 s each on 4 vCPUs (AMD EPYC)."]}